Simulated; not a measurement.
{"formula": "GeO", "space_group": "Pca2_1", "property": "large polarons", "method": {"name": "r²SCAN+rVV10, by Fröhlich's model and Feynman's solution of it, from the band masses, the Born charges and the vibrations at Γ, with the response to a field in r²SCAN", "program": "dft", "known_error": "In our tests on six simple semiconductors and halides, the electrons' coupling lay within 20% of the value that follows from measurements in five (listed by Devreese, arXiv:cond-mat/0004497) and was half of it in CuCl (whose measured phonon we took from memory), and holes, edges of d or f bands and compounds of Pb, Bi or Po weren't tested."}, "notes": ["Masses are in electron masses, at the polar phonons' energy from each band edge, and α is the Fröhlich coupling. The model leaves out short-range forces, which can trap a carrier whatever its α.", "Here k is in the reciprocal vectors of the cell that is given.", "The remaining notes are on the crystal's structure and ground state.", "The gap in r²SCAN+rVV10 is typically 20 to 30% too narrow, by our tests."], "values": {"electron_frohlich_coupling": 1.36, "electron_polaron_binding_meV": 93, "electron_polaron_mass_m_e": 1.2, "hole_frohlich_coupling": 1.49, "hole_polaron_binding_meV": 102, "hole_polaron_mass_m_e": 1.4, "mean_longitudinal_polar_phonon_meV": 67}, "structure": {"cell": {"a": 5.054, "b": 5.268, "c": 4.739}, "sites": [["Ge", "4a", 0.0372, 0.22, 0], ["O", "4a", 0.1232, 0.0951, 0.369]], "relaxed_in": "r²SCAN+rVV10", "starting_structure": "a guess, made by putting other elements into another crystal's structure, and relaxing or resizing it with learned potentials"}, "ground_state": {"method": "r²SCAN+rVV10", "program": "dft", "energy_above_hull_meV_per_atom": 170, "magnetic_order": "none"}, "notes_on_the_results": {"notes": ["ε∞ is 5.13 and ε₀ is 10.2, and 1/ε∞ − 1/ε₀, as a mean over directions, is 0.0963. The longitudinal polar modes that screen most lie between 41 and 80 meV.", "Electrons, at a point near k = (0, 0.15, 0): the conductivity mass is 0.90, and α uses ⟨√m⟩² = 0.94. Summed over the polar modes, α is 1.36, and with a mean phonon of 67 meV the length √(ħ/2mω) is 7.8 Å. The polaron is bound by 93.2 meV, and its mass is 1.2. Another valley at a point near k = (0.5, 0.44, 0.32), 0.07 eV further from the gap, is left out.", "Holes, at Γ: the conductivity mass is 1.0, and α uses ⟨√m⟩² = 1.1. Summed over the polar modes, α is 1.49, and with a mean phonon of 67 meV the length √(ħ/2mω) is 7.2 Å. The polaron is bound by 102 meV, and its mass is 1.4. By direction and band, the masses run from about 0.54 to 2.2 or more, so one mass stands for them only roughly."]}, "run_times": {"this_property": ["r²SCAN+rVV10 finite-difference Γ-point phonons with their ground state (8 atoms, 108 k-points): 27 s on 16 vCPUs (AMD EPYC).", "r²SCAN DFPT permittivity and Born charges with their ground state (8 atoms, 108 k-points, further k-points of its own for the field's response): 10 s on 16 vCPUs (AMD EPYC).", "r²SCAN+rVV10 single point with band energies, 4 runs (8 atoms, 96 k-points): from 7 s (bands at 15 k-points) to 16 s (bands at 98 k-points) on 4 vCPUs (AMD EPYC), summing to 40 s.", "Together these used 13 vCPU-minutes."]}}